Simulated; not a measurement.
{"material": "amorphous SiO₂/largely crystalline HfO₂ with an oxide layer of 50% Ag and 50% Tl", "family": "dipole layers between amorphous silica and largely crystalline hafnia", "design": {"dopant": "Ag", "codopant": "Tl", "share": 50}, "added_cations_1e14_per_cm2": {"Ag": 3.63, "Tl": 3.63}, "method": "Learned potentials made this structure. NEP89 quenched the two films, and PET-MAD relaxed them, and then, with every mass set to 25 u, melted the middle of the stack at 5000 K, held it at 3200 K for 4.5 ps, cooled it to 1400 K in 9 ps and then to 100 K, and relaxed it. r²SCAN at 500 eV (PAW, Γ point, dipole correction) then relaxed it for up to 12 steps, towards 0.12 eV/Å. Atoms tagged 0 stayed where the potentials put them, and those tagged 2 moved as one body. The undoped stacks' and crystalline oxides' values were calculated beforehand in the DFT code, with the same PAW files. A threshold shift is the vacuum step of a blank, which is the same stack with a layer of HfO₂, less this stack's.", "check_against_measurements": "This method missed its check: for six elements, differences between mean shifts were 0.32 V off, where 0.25 was allowed and predicting no change gives 0.44. That supports a large change's direction, and not its size. The other quantities are unchecked. No measured shift was compared for Ag. No measured shift was compared for Tl.", "limits": "There is no silicon channel, gate metal or fixed charge, and the layer was put at the interface by hand. The potentials have no explicit long-range electrostatics. PET-MAD's energies favour large dipoles more than r²SCAN's do, so it probably exaggerates differences between layers. The slab's free faces can set its gap. The melt's height is fixed by an assumed volume for each oxide, which the added thickness mostly repeats.", "note": "This is one small glass. Its step scatters from glass to glass by 0.6 to 1.2 V, depending on the layer, so only the mean of many is a prediction. A state's shares are as the DFT code divides it among the atoms, and another division would give other shares.", "zero_of_the_shifts": "The blank only adds HfO₂ to HfO₂, which should shift nothing, yet its vacuum step lies 0.26 ± 0.05 V from that of the stack with no layer, for an unknown cause. So the zero of these shifts is unsure by about that much, and those from the blank were mostly more negative than the measured ones.", "threshold_shift_of_all_cells_V": {"mean": -0.949, "standard_error": 0.081, "cells": 123, "mean_from_the_stack_with_no_layer": -0.672}, "r2SCAN": {"vacuum_step_hafnia_less_silica_eV": -1.339, "slab_gap_eV": 2.167, "highest_filled_state_shares": {"O": 0.53, "Si": 0.01, "Hf": 0.02, "Ag": 0.31, "Tl": 0.12}, "lowest_empty_state_shares": {"O": 0.34, "Si": 0.01, "Hf": 0.06, "Ag": 0.54, "Tl": 0.05}, "threshold_shift_V": -0.519, "largest_force_left_eV_per_angstrom": 0.493, "dopants": {"Ag": {"effective_coordination_number": 2.86, "oxygen_bond_angstrom": 2.316, "share_of_its_oxygens_on_Si": 0.3, "share_of_its_oxygens_on_Hf": 0.8}, "Tl": {"effective_coordination_number": 3.38, "oxygen_bond_angstrom": 2.597, "share_of_its_oxygens_on_Si": 0.38, "share_of_its_oxygens_on_Hf": 0.62}}, "Si_O_Si_bridges": 47, "oxygens_on_one_Si": 3, "O_O_bonds": 0}, "structure_from_the_learned_potentials": {"cell_angstrom": [10.5, 10.5, 29.0], "elements": "O O Si O Si O O O O O Si Si O O O O O O O Si O O Si O O O O O Si O O O O Si O Si O Si O O Si O O O Si O O O Si O Si Si Si Si Si O O O O O O O O O Si Si Si Si O Si O Si Hf O O O Hf Hf O O O O O O Hf Hf O O O O O O O O O O O O O O O Hf Hf O O Hf Hf O O Hf Hf O O O Hf O O Hf Hf Hf O Hf O O O O O Hf O O Hf Hf O Hf O O O O Hf Hf O O Hf Hf Ag Tl Ag Tl Tl Tl Ag O O O Ag O", "tags": "000100110111100000111011001101010000010101100100101111111100111110000000112212212121222121111221222222112111122221221122112121122211211112121112111111111111", "positions_angstrom": [[3.497, 2.172, 6.318], [4.709, 10.22, 8.645], [0.591, 2.062, 8.68], [7.497, 2.587, 9.39], [2.102, 1.363, 6.328], [1.678, 7.81, 5.22], [0.606, 2.163, 10.315], [3.506, 3.844, 11.938], [9.574, 1.588, 8.336], [8.568, 0.428, 10.525], [7.009, 4.052, 9.781], [9.535, 5.234, 11.403], [5.786, 4.012, 10.819], [1.025, 2.388, 5.662], [9.637, 4.157, 6.411], [4.038, 8.484, 5.872], [7.383, 0.137, 8.287], [5.687, 0.768, 6.478], [4.653, 8.001, 10.955], [4.564, 4.898, 11.361], [10.363, 5.998, 10.229], [10.448, 8.305, 8.953], [4.471, 1.017, 9.623], [8.203, 4.721, 10.654], [1.365, 6.654, 7.6], [8.922, 6.267, 8.031], [8.326, 7.679, 10.32], [2.328, 7.837, 9.878], [2.509, 8.99, 5.978], [8.936, 9.249, 12.456], [2.26, 10.498, 5.452], [3.089, 1.005, 10.366], [4.19, 7.248, 8.248], [8.236, 1.189, 9.155], [9.948, 6.637, 5.685], [6.011, 10.142, 7.619], [7.526, 5.428, 5.991], [3.834, 7.205, 9.815], [5.747, 3.474, 6.392], [5.144, 9.638, 12.739], [4.978, 2.168, 6.932], [9.154, 6.453, 12.466], [10.327, 3.982, 12.092], [4.911, 2.234, 8.575], [9.001, 5.64, 6.539], [6.842, 7.733, 12.591], [5.216, 6.1, 6.352], [1.629, 1.094, 7.876], [0.379, 2.436, 11.894], [0.963, 3.523, 8.039], [5.196, 7.818, 12.537], [9.475, 7.056, 9.331], [5.6, 0.629, 12.339], [3.269, 2.724, 13.048], [8.309, 7.795, 11.959], [3.808, 5.636, 10.147], [5.009, 6.002, 12.456], [1.746, 2.17, 12.767], [6.573, 4.87, 8.445], [2.074, 9.091, 7.53], [7.187, 0.794, 12.823], [5.658, 0.962, 10.77], [9.807, 1.369, 12.552], [4.492, 1.622, 13.107], [8.605, 0.337, 12.12], [6.244, 4.941, 6.838], [4.938, 7.596, 6.88], [1.471, 7.997, 8.526], [6.199, 8.6, 7.152], [1.042, 6.544, 6.001], [1.518, 5.007, 5.718], [0.704, 3.779, 6.437], [9.928, 8.897, 19.636], [2.464, 7.73, 17.709], [6.387, 6.468, 21.965], [9.887, 3.945, 21.775], [6.38, 3.791, 19.658], [8.137, 5.352, 22.257], [8.133, 9.232, 23.711], [6.473, 2.322, 18.098], [6.387, 3.943, 21.773], [8.111, 2.57, 20.047], [2.886, 6.467, 21.967], [8.097, 10.319, 20.1], [4.636, 5.353, 22.257], [1.135, 0.105, 22.243], [8.14, 6.793, 23.777], [6.366, 10.333, 18.023], [9.886, 1.224, 21.957], [1.305, 2.566, 19.479], [6.757, 5.001, 18.063], [9.752, 10.278, 18.054], [4.56, 2.506, 19.793], [4.634, 9.233, 23.715], [4.637, 6.792, 23.78], [1.139, 5.072, 20.085], [6.384, 9.196, 21.762], [4.635, 3.979, 23.726], [9.887, 6.47, 21.955], [4.634, 1.537, 23.772], [9.887, 9.199, 21.76], [6.387, 7.942, 23.348], [2.405, 3.66, 16.309], [3.879, 2.464, 17.097], [2.886, 9.193, 21.761], [8.213, 6.352, 18.565], [9.908, 3.665, 19.683], [9.662, 2.297, 18.094], [8.149, 7.799, 19.986], [1.135, 5.353, 22.256], [9.887, 7.94, 23.342], [1.137, 3.979, 23.728], [1.136, 1.536, 23.774], [4.39, 7.75, 14.008], [2.886, 7.942, 23.348], [2.886, 1.22, 21.956], [9.824, 5.013, 18.19], [4.707, 1.104, 18.388], [9.886, 2.686, 23.355], [6.386, 2.686, 23.353], [2.737, 4.813, 18.046], [0.934, 1.043, 18.219], [8.135, 3.979, 23.73], [8.157, 5.069, 20.173], [2.885, 3.943, 21.772], [4.621, 7.887, 19.302], [4.66, 10.3, 20.057], [4.635, 0.104, 22.241], [1.132, 6.792, 23.777], [6.386, 1.22, 21.959], [8.072, 1.157, 18.615], [3.005, 3.834, 19.754], [8.136, 1.537, 23.776], [2.846, 8.943, 19.463], [1.05, 10.323, 20.003], [3.232, 3.528, 14.476], [1.147, 7.767, 19.823], [1.135, 9.232, 23.714], [1.125, 6.274, 18.274], [8.136, 0.106, 22.242], [1.23, 2.12, 16.492], [6.896, 7.733, 17.785], [6.366, 8.9, 19.556], [2.886, 2.686, 23.351], [5.136, 9.393, 15.233], [1.771, 7.686, 15.16], [5.489, 3.936, 16.558], [4.731, 6.668, 17.337], [2.217, 9.904, 11.778], [8.241, 8.891, 16.107], [10.003, 3.808, 16.191], [1.232, 5.406, 16.178], [2.853, 0.072, 18.115], [9.864, 7.518, 17.978], [4.318, 5.616, 14.687], [4.678, 5.012, 20.132]]}, "structure_after_r2SCAN": {"cell_angstrom": [10.5, 10.5, 29.0], "elements": "O O Si O Si O O O O O Si Si O O O O O O O Si O O Si O O O O O Si O O O O Si O Si O Si O O Si O O O Si O O O Si O Si Si Si Si Si O O O O O O O O O Si Si Si Si O Si O Si Hf O O O Hf Hf O O O O O O Hf Hf O O O O O O O O O O O O O O O Hf Hf O O Hf Hf O O Hf Hf O O O Hf O O Hf Hf Hf O Hf O O O O O Hf O O Hf Hf O Hf O O O O Hf Hf O O Hf Hf Ag Tl Ag Tl Tl Tl Ag O O O Ag O", "tags": "000100110111100000111011001101010000010101100100101111111100111110000000112212212121222121111221222222112111122221221122112121122211211112121112111111111111", "positions_angstrom": [[3.497, 2.172, 6.318], [4.709, 10.22, 8.645], [0.591, 2.062, 8.68], [7.524, 2.598, 9.382], [2.102, 1.363, 6.328], [1.678, 7.81, 5.22], [0.64, 2.14, 10.3], [3.592, 3.949, 12.212], [9.574, 1.588, 8.336], [8.636, 0.427, 10.507], [6.987, 4.037, 9.778], [9.516, 5.214, 11.384], [5.717, 3.926, 10.755], [1.025, 2.388, 5.662], [9.637, 4.157, 6.411], [4.038, 8.484, 5.872], [7.383, 0.137, 8.287], [5.687, 0.768, 6.478], [4.706, 7.961, 10.882], [4.6, 4.892, 11.368], [10.343, 5.966, 10.206], [10.448, 8.305, 8.953], [4.538, 1.018, 9.636], [8.143, 4.72, 10.696], [1.365, 6.654, 7.6], [8.922, 6.267, 8.031], [8.335, 7.664, 10.309], [2.33, 7.828, 9.876], [2.509, 8.99, 5.978], [9.055, 9.225, 12.407], [2.26, 10.498, 5.452], [3.227, 1.042, 10.497], [4.19, 7.248, 8.248], [8.236, 1.189, 9.155], [9.948, 6.637, 5.685], [6.011, 10.142, 7.619], [7.526, 5.428, 5.991], [3.823, 7.165, 9.805], [5.747, 3.474, 6.392], [5.169, 9.617, 12.606], [4.978, 2.168, 6.932], [9.173, 6.439, 12.457], [10.334, 3.965, 12.052], [4.911, 2.234, 8.575], [9.001, 5.64, 6.539], [6.907, 7.806, 12.58], [5.216, 6.1, 6.352], [1.629, 1.094, 7.876], [0.403, 2.426, 11.86], [0.963, 3.523, 8.039], [5.256, 7.866, 12.46], [9.481, 7.052, 9.319], [5.713, 0.569, 12.253], [3.346, 2.582, 12.994], [8.361, 7.798, 11.937], [3.721, 5.606, 10.212], [5.229, 5.99, 12.35], [1.787, 2.155, 12.683], [6.573, 4.87, 8.445], [2.074, 9.091, 7.53], [7.273, 0.728, 12.803], [5.81, 0.912, 10.684], [9.849, 1.369, 12.559], [4.654, 1.612, 12.975], [8.689, 0.304, 12.096], [6.244, 4.941, 6.838], [4.938, 7.596, 6.88], [1.471, 7.997, 8.526], [6.199, 8.6, 7.152], [1.042, 6.544, 6.001], [1.518, 5.007, 5.718], [0.704, 3.779, 6.437], [9.325, 7.819, 19.159], [1.784, 6.732, 17.285], [5.8, 5.31, 21.471], [9.3, 2.787, 21.281], [5.793, 2.668, 19.179], [7.55, 4.194, 21.763], [7.546, 8.074, 23.217], [5.818, 1.223, 17.592], [5.8, 2.785, 21.279], [7.523, 1.424, 19.532], [2.3, 5.309, 21.472], [7.508, 9.192, 19.567], [4.049, 4.195, 21.763], [0.548, -1.053, 21.749], [7.553, 5.635, 23.283], [5.735, 9.239, 17.555], [9.299, 0.066, 21.463], [0.662, 1.462, 19.006], [6.167, 3.894, 17.57], [9.198, 9.212, 17.547], [4.088, 1.351, 19.559], [4.047, 8.075, 23.22], [4.05, 5.634, 23.286], [0.528, 3.936, 19.613], [5.797, 8.038, 21.267], [4.048, 2.821, 23.232], [9.3, 5.312, 21.461], [4.047, 0.379, 23.277], [9.3, 8.041, 21.265], [5.8, 6.784, 22.853], [1.835, 2.728, 15.987], [3.009, 1.655, 17.306], [2.3, 8.035, 21.266], [7.612, 5.252, 18.107], [9.322, 2.56, 19.181], [9.055, 1.224, 17.555], [7.573, 6.651, 19.568], [0.548, 4.195, 21.762], [9.3, 6.782, 22.848], [0.55, 2.821, 23.234], [0.549, 0.378, 23.28], [4.324, 7.704, 13.818], [2.3, 6.784, 22.854], [2.299, 0.062, 21.461], [9.235, 3.939, 17.717], [4.079, 0.053, 18.062], [9.3, 1.528, 22.861], [5.799, 1.528, 22.859], [2.144, 3.957, 17.649], [0.382, -0.006, 17.685], [7.548, 2.821, 23.235], [7.554, 3.929, 19.684], [2.298, 2.785, 21.278], [4.015, 6.777, 18.919], [4.07, 9.177, 19.59], [4.048, -1.054, 21.747], [0.545, 5.634, 23.283], [5.799, 0.062, 21.465], [7.48, 0.063, 18.086], [2.47, 2.676, 19.2], [7.549, 0.379, 23.281], [2.219, 7.858, 18.99], [0.464, 9.21, 19.501], [3.218, 2.937, 14.584], [0.519, 6.656, 19.427], [0.548, 8.073, 23.219], [0.492, 5.226, 17.889], [7.549, -1.052, 21.748], [0.733, 1.097, 15.993], [6.369, 6.689, 17.355], [5.802, 7.764, 19.092], [2.299, 1.528, 22.857], [5.07, 8.482, 15.611], [1.471, 6.515, 14.744], [5.178, 2.86, 15.846], [4.116, 5.505, 17.071], [2.362, 9.812, 11.901], [8.109, 7.735, 15.657], [9.346, 2.7, 15.602], [0.585, 4.315, 15.742], [2.276, -0.985, 17.657], [9.259, 6.454, 17.522], [4.535, 5.477, 14.446], [4.103, 3.886, 19.597]]}, "run_times": ["melt and quench of 2 cells with the learned potential PET-MAD, 64 runs (156 atoms): 1,989 to 6,281 s each on 4 vCPUs (AMD EPYC, Intel Xeon).", "r²SCAN relaxation, 124 runs (156 atoms): 122 to 889 s each on 16 vCPUs (AMD EPYC, Intel Xeon).", "HSE06 single point, 4 runs (156 atoms): 450 to 810 s each on 16 vCPUs (AMD EPYC, Intel Xeon)."]}